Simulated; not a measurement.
{"title": "Co-reactant's ligand exchange, on hydroxylated α-Al₂O₃(0001), with 15.3 bridging OH per nm²: first GaEt₃ binds at O–H and loses Et as C₂H₆; and in this step H₂O replaces the grafted group's Et with OH, releasing C₂H₆", "sort": "co-reactant's ligand exchange", "process": "Steps of this sort occur in a co-reactant's half-cycle of atomic layer deposition. These molecules and this surface are one of many combinations that were calculated for comparison, and need not be a working process.", "equation": "O–GaEt₂* + H₂O → O–GaEt(OH)* + C₂H₆", "notation": "A star marks what is bound to the surface. The atoms before a grafted atom count the surface's hydrogens that its ligands have taken, and it may be bonded to more. Et is ethyl.", "surface": "hydroxylated α-Al₂O₃(0001), with 15.3 bridging OH per nm², carrying the product of O–H* + GaEt₃ → O–GaEt₂* + C₂H₆. Its Ga atom is bonded to one O and one OH of the face's own", "molecules": ["GaEt₃, triethylgallium (TEGa)", "H₂O, water", "C₂H₆, ethane"], "series": [{"series": "on several surfaces: first GaEt₃ binds at X–H and loses Et as C₂H₆; and in this step H₂O replaces the grafted group's Et with OH, releasing C₂H₆", "what_changes": "the surface", "here": "hydroxylated α-Al₂O₃(0001), with 15.3 bridging OH per nm²"}, {"series": "on hydroxylated α-Al₂O₃(0001), with 15.3 bridging OH per nm²: first MEt₃ binds at O–H and loses Et as C₂H₆; and in this step H₂O replaces the grafted group's Et with OH, releasing C₂H₆", "what_changes": "the central atom M", "here": "Ga"}, {"series": "on hydroxylated α-Al₂O₃(0001), with 15.3 bridging OH per nm²: first GaL₃ binds at O–H and loses L as HL; and in this step H₂O replaces the grafted group's L with OH, releasing HL", "what_changes": "the ligand L", "here": "Et"}], "method": {"slab": "The slab was cut from the bulk crystal, with 4 Al–O₃–Al layers, of which the lowest is held. Each outer Al was replaced by three H. Its back is bare and relaxed. The cell has r²SCAN+rVV10's own lattice constants. For this record DFT relaxed all but the 35 held atoms of the slab's 168 (Al₄₉GaC₄H₃₀O₈₄), in a periodic cell of 12.58 by 12.58 Å at 120° (1.37 nm²) that is 25 Å high. Any DFT that went into making the slab beforehand, as for its lattice constants, was done in our DFT code, another plane-wave PAW code.", "dft": "Plane-wave PAW DFT in VASP 6.6.1, with a cutoff of 500 eV, the Γ point alone, Gaussian smearing of 0.01 eV and a dipole correction. Each gas is one molecule in a box, at the same cutoff. The PAW datasets are VASP's Al, C_GW_new, Ga_d, H_GW and O_GW_new, whose projectors are applied in real space on slabs. Structures were converged on r²SCAN+rVV10's own forces, to 0.03 eV/Å unless a doubt says otherwise, by our optimiser, in which a learned potential only chooses the next point. Each energy is then a single point from a fresh start, with its total moment held at a whole number. Where a closed shell on a slab had orbitals that polarise easily, or a narrow gap, a start with opposed moments was tried too, and a triplet if that won, if the gap was narrow or, in r²SCAN+rVV10, if one atom had filled and empty levels close together. A molecule with a small gap was tried at other total moments. Other methods began from r²SCAN+rVV10's moments, and on a slab kept an open shell's total. The lowest state is given, and that search can miss a lower one. The values in HSE06-D3(BJ), rev-vdW-DF2 and RPBE are such single points on r²SCAN+rVV10's structures, and not those methods' own minima or saddles. RPBE has no dispersion term, so can put a state that dispersion binds, as it does a large adsorbed molecule, far too high. Short launches in RPBE start each run, seed its spins, and print the charges of r²SCAN+rVV10's orbitals, which they then hold still. Their energies and forces, of which VASP can warn, aren't used.", "search": "Paths were searched with the potential PET-MAD (PET-MAD-S 1.6, learned from r²SCAN without spin), with D3(BJ) added. From 8 choices of reacting atoms it relaxed 258 poses with the bonds half made, tried to climb from 34 of them to saddles, and drove the bonds from 20 other starts, and found 49 paths, repeats included. The choices were of these sorts: at the grafted Ga, with the molecule's hydrogen going straight to the Et; at the grafted Ga, with the molecule's proton passed on by an OH bonded to two Al; at the grafted Ga, with the molecule's proton passed on by an OH bonded to two Al and one Ga. A second learned potential made 189 further searches for saddles and relaxed 200 poses of the adsorbed gas. The path that is given began as the second potential's proposal. 10 of the lowest paths were then tried in DFT. The record gives one that runs downhill from the gas if there is one, and otherwise the lowest, preferring those without side reactions. Each saddle has a negative curvature in DFT, and was followed down on both sides. A lower path, or another reaction altogether, may exist. Any barrier between the gas and the path's start wasn't searched for in DFT.", "zero_point_terms": "They are harmonic, from the vibrations of 17 atoms at and around the reacting bonds, with all the others held. Each is for r²SCAN+rVV10's own states, and needn't suit a method whose value is between others. DFT's are from central differences of 0.03 Å, which soften the turning of an X–H, so that a free H₂'s or HF's reads up to about 200i cm⁻¹. "}, "known_errors": ["This sort of step missed our check against measurements. Against 4 measured apparent activation energies, of silanes with silica's OH and of water with Al–CH₃, with zero-point terms added, r²SCAN+rVV10 was off by 0.27 eV on average (31% of their mean size), and too low in 2. On the same structures the error was 0.26 eV (30%) in HSE06-D3(BJ), 0.28 eV (33%) in rev-vdW-DF2, 0.48 eV (56%) in RPBE. Of 5 differences over 0.3 eV between those cases, r²SCAN+rVV10 had the right sign in 3, and was off by 0.45 eV (55%) on average. One reference was measured in supercritical CO₂, and one is our slope through two measured rates. No barrier of a metal precursor, or on a nitride, was checked. As a rough test of energies, one molecule's ligand exchanges in r²SCAN+rVV10 released this share of a whole cycle's measured heat, which includes the film's condensation: 72% for Al₂O₃. These checks, and any counts of repeated searches, are from calculations in our DFT code, another code. On our DFT code's structures for 81 cases, VASP's barriers and energies differed from that code's by a mean 0.016 eV in r²SCAN+rVV10 (1.4% of their mean size), by 0.009 eV or less in HSE06-D3(BJ) and RPBE (under 1%), and by 0.031 eV in rev-vdW-DF2 (3%). In the 38 quickest of 64 cases that were repeated whole, r²SCAN+rVV10's values differed by a median 0.013 eV (1%). But three of those searches ended with another path or site, and had values up to fourfold, or 1.5 eV, apart.", "In 97 random steps of this kind, searched with one potential, a second search with twice the tries found a path more than 0.1 eV lower, or one with no barrier, in 16, where barriers averaged 0.9 eV. Three slower ones hadn't ended, and neither search can find a mechanism that wasn't among its routes.", "In our DFT code, a finer k-mesh moved barriers and reaction energies by under 0.01 eV on average (under 1%), and by 0.17 eV at most.", "Energies are electronic ones, extrapolated to no smearing, with no zero-point, thermal or entropy terms and no spin–orbit coupling. They hold for this slab and coverage, and the slab's size wasn't varied for this case."], "reacting_bonds": {"site_and_mechanism": "at the grafted Ga, with the molecule's hydrogen going straight to the Et", "bonds_to_form": ["H170–C163", "Ga154–O169"], "bonds_to_break": ["O169–H170", "Ga154–C163"]}, "outcome": "One saddle was found on the path.", "values": [{"quantity": "barrier", "definition": "The energy of the saddle less that of the adsorbed complex. The path itself starts 0.09 eV above the latter, and no barrier between those two was calculated.", "eV": {"r²SCAN+rVV10": 1.1, "HSE06-D3(BJ)": 1.14, "rev-vdW-DF2": 1.05, "RPBE": 0.95}, "agreement": "The slab's 3 methods with dispersion span 0.09 eV, or 8% of r²SCAN+rVV10's value.", "zero_point_term_to_add_eV": {"r²SCAN+rVV10": -0.1}}, {"quantity": "saddle's energy from the gas", "definition": "The energy of the saddle less that of the reactants apart. It's negative where the saddle lies below the gas's level.", "eV": {"r²SCAN+rVV10": 0.37, "HSE06-D3(BJ)": 0.55, "rev-vdW-DF2": 0.41, "RPBE": 0.75}, "agreement": "The slab's 3 methods with dispersion agree on the sign, and span 0.18 eV, or 49% of r²SCAN+rVV10's value. RPBE, without dispersion, has the same sign as r²SCAN+rVV10.", "zero_point_term_to_add_eV": {"r²SCAN+rVV10": -0.01}}, {"quantity": "reverse barrier", "definition": "The energy of the saddle less that of the path's end.", "eV": {"r²SCAN+rVV10": 1.81, "HSE06-D3(BJ)": 1.87, "rev-vdW-DF2": 1.76, "RPBE": 1.97}, "agreement": "The slab's 3 methods with dispersion span 0.11 eV, or 6% of r²SCAN+rVV10's value.", "zero_point_term_to_add_eV": {"r²SCAN+rVV10": -0.1}}, {"quantity": "adsorption energy", "definition": "The energy of the adsorbed complex less that of the reactants apart. It's negative where the gas binds. The value includes a change of the surface's own, in which O121–Ga154 parted. Only places near the reacting sites were searched.", "eV": {"r²SCAN+rVV10": -0.74, "HSE06-D3(BJ)": -0.59, "rev-vdW-DF2": -0.64, "RPBE": -0.2}, "agreement": "The slab's 3 methods with dispersion agree on the sign, and span 0.15 eV, or 20% of r²SCAN+rVV10's value. RPBE, without dispersion, has the same sign as r²SCAN+rVV10.", "zero_point_term_to_add_eV": {"r²SCAN+rVV10": 0.09}}, {"quantity": "reaction energy", "definition": "The energy of the products apart less that of the reactants apart. It's negative where the step releases energy. The surface after was relaxed from this path's end, and may not be in its lowest form.", "eV": {"r²SCAN+rVV10": -1.19, "HSE06-D3(BJ)": -1.06, "rev-vdW-DF2": -1.13, "RPBE": -1.41}, "agreement": "The slab's 3 methods with dispersion agree on the sign, and span 0.13 eV, or 11% of r²SCAN+rVV10's value. RPBE, without dispersion, has the same sign as r²SCAN+rVV10.", "zero_point_term_to_add_eV": {"r²SCAN+rVV10": 0.07}}, {"quantity": "reaction energy before anything leaves", "definition": "The energy of the path's end less that of the reactants apart.", "eV": {"r²SCAN+rVV10": -1.44, "HSE06-D3(BJ)": -1.33, "rev-vdW-DF2": -1.34, "RPBE": -1.22}, "agreement": "The slab's 3 methods with dispersion agree on the sign, and span 0.11 eV, or 8% of r²SCAN+rVV10's value. RPBE, without dispersion, has the same sign as r²SCAN+rVV10.", "zero_point_term_to_add_eV": {"r²SCAN+rVV10": 0.09}}, {"quantity": "desorption energy of what leaves", "definition": "The energy of the products apart less that of the path's end. It includes the surface's relaxation afterwards, and no barrier to it was searched for.", "eV": {"r²SCAN+rVV10": 0.25, "HSE06-D3(BJ)": 0.27, "rev-vdW-DF2": 0.22, "RPBE": -0.19}, "agreement": "The slab's 3 methods with dispersion agree on the sign, and span 0.05 eV, or 20% of r²SCAN+rVV10's value. RPBE, without dispersion, has the opposite sign to r²SCAN+rVV10.", "zero_point_term_to_add_eV": {"r²SCAN+rVV10": -0.02}}], "rate_constants": {"about": "log₁₀ of rates in s⁻¹ over one saddle at one site, by harmonic transition-state theory. Each takes its method's energies, and r²SCAN+rVV10's quantum vibrations of the atoms that the zero-point terms cover, with those under 50 cm⁻¹ raised to that. The spread is that of the methods with dispersion. It isn't the whole error, since tunnelling, other paths, anharmonic motion and the other atoms' entropy are left out. None is given where a barrier is too low for the theory, or from a molecule that the method binds by under 3kT. They haven't been checked against measurements, and aren't rates of growth or etching.", "tables": [{"of": "From the gas over the saddle. It's for a free site and an ideal gas at 1 Torr, and holds while adsorbed molecules mostly desorb again. None is given where they would mostly fill the site.", "rates": [{"celsius": 100, "log10_per_second": {"r²SCAN+rVV10": -2.0, "HSE06-D3(BJ)": -4.4, "rev-vdW-DF2": -2.7, "RPBE": -7.1}, "spread_in_decades": 2.4}, {"celsius": 200, "log10_per_second": {"r²SCAN+rVV10": -1.0, "HSE06-D3(BJ)": -3.0, "rev-vdW-DF2": -1.5, "RPBE": -5.1}, "spread_in_decades": 2.0}, {"celsius": 300, "log10_per_second": {"r²SCAN+rVV10": -0.4, "HSE06-D3(BJ)": -2.0, "rev-vdW-DF2": -0.8, "RPBE": -3.7}, "spread_in_decades": 1.6}, {"celsius": 400, "log10_per_second": {"r²SCAN+rVV10": 0.1, "HSE06-D3(BJ)": -1.3, "rev-vdW-DF2": -0.3, "RPBE": -2.7}, "spread_in_decades": 1.4}]}, {"of": "From the adsorbed complex over the saddle. The molecule can desorb instead, so this doesn't rank gases by how readily they react.", "rates": [{"celsius": 100, "log10_per_second": {"r²SCAN+rVV10": -0.3, "HSE06-D3(BJ)": -0.8, "rev-vdW-DF2": 0.4, "RPBE": 1.8}, "spread_in_decades": 1.2}, {"celsius": 200, "log10_per_second": {"r²SCAN+rVV10": 2.7, "HSE06-D3(BJ)": 2.2, "rev-vdW-DF2": 3.2, "RPBE": null}, "spread_in_decades": 1.0}, {"celsius": 300, "log10_per_second": {"r²SCAN+rVV10": 4.6, "HSE06-D3(BJ)": 4.2, "rev-vdW-DF2": 5.0, "RPBE": null}, "spread_in_decades": 0.8}, {"celsius": 400, "log10_per_second": {"r²SCAN+rVV10": 5.9, "HSE06-D3(BJ)": 5.6, "rev-vdW-DF2": 6.3, "RPBE": null}, "spread_in_decades": 0.7}]}, {"of": "Backwards from the path's end over the saddle. The molecule can desorb instead, so this doesn't rank gases by how readily they react.", "rates": [{"celsius": 100, "log10_per_second": {"r²SCAN+rVV10": -11.6, "HSE06-D3(BJ)": -12.4, "rev-vdW-DF2": -10.9, "RPBE": null}, "spread_in_decades": 1.5}, {"celsius": 200, "log10_per_second": {"r²SCAN+rVV10": -6.8, "HSE06-D3(BJ)": -7.4, "rev-vdW-DF2": -6.2, "RPBE": null}, "spread_in_decades": 1.2}, {"celsius": 300, "log10_per_second": {"r²SCAN+rVV10": -3.6, "HSE06-D3(BJ)": -4.2, "rev-vdW-DF2": -3.1, "RPBE": null}, "spread_in_decades": 1.1}, {"celsius": 400, "log10_per_second": {"r²SCAN+rVV10": -1.4, "HSE06-D3(BJ)": -1.9, "rev-vdW-DF2": -1.0, "RPBE": null}, "spread_in_decades": 0.9}]}]}, "notes": ["A separate search over sites and conformers found no product of this equation alone that lies more than 0.05 eV below this path's.", "HSE06-D3(BJ)'s exact exchange is on VASP's coarser grid (PRECFOCK = Fast). "], "states": {"about": "All of these are r²SCAN+rVV10's, unless a key names another method. An atom's number is its place in the cell, and a bonded neighbour is any atom within about 1.3 times the sum of the covalent radii, which at a saddle can be a mere contact. Energies count from the surface before the step, with any arriving gas far away. An imaginary wavenumber is from DFT's curvature along a direction that the optimiser's model gave, so its size is roughly a lower limit. Stiff vibrations are the harmonic ones above 1300 cm⁻¹, of the atoms around the reacting bonds alone. A slab's gap and edges are those of the whole thin slab at its k-points, surface states and underside included, so they aren't the material's own. Where a molecule has no bound empty level, its LUMO is a state of its box. The dipole is the whole cell's, and is positive where its positive end is on top. Bader's charges are from VASP's smooth valence density, in basins that critic2 found, and in tests lay up to 0.23 e from those of our DFT code (about 6% of Si's, and 10% of H's). ", "in_order": [{"state": "the surface before the step", "is": "a minimum", "lengths_Å": {"Ga154–C163": 1.99}, "bonded_neighbours_Å": {"Ga154": "O114 1.86, O121 2.12, C156 1.99, C163 1.99", "C163": "H168 1.09, H167 1.10, C162 1.53, Ga154 1.99"}, "bader_charges_e": {"Ga154": 1.5, "C163": -0.33}, "gap_eV": {"r²SCAN+rVV10": 4.21, "HSE06-D3(BJ)": 4.78}, "band_edges_from_the_vacuum_eV": {"r²SCAN+rVV10": {"highest_filled": -5.13, "lowest_empty": -0.92}, "HSE06-D3(BJ)": {"highest_filled": -5.7, "lowest_empty": -0.92}}, "dipole_e_Å": 0.42}, {"state": "the arriving gas", "is": "a molecule of H₂O", "lengths_Å": {"O169–H170": 0.96}, "stiff_vibrations_per_cm": [1629, 3778, 3882], "bonded_neighbours_Å": {"O169": "H170 0.96, H171 0.96", "H170": "O169 0.96"}, "bader_charges_e": {"O169": -1.25, "H170": 0.62}, "homo_lumo_gap_eV": {"r²SCAN+rVV10": 7.19, "HSE06-D3(BJ)": 7.95}}, {"state": "the adsorbed complex", "is": "a minimum off the path, the lowest that was found with the gas whole, which may lie at another site", "energy_eV": -0.74, "lengths_Å": {"O169–H170": 1.06, "O169–Ga154": 2.1, "H170–O128": 1.41}, "bonded_neighbours_Å": {"O128": "H150 0.98, Al109 1.83, Al100 1.99", "Ga154": "O114 1.86, O169 2.10, C163 1.99, C156 2.00", "O169": "H171 0.96, H170 1.06, Ga154 2.10", "H170": "O169 1.06"}, "bader_charges_e": {"O128": -1.49, "Ga154": 1.49, "O169": -1.3, "H170": 0.68, "sum over the atoms from the gas": 0.0}, "gap_eV": {"r²SCAN+rVV10": 4.41, "HSE06-D3(BJ)": 4.95}, "dipole_e_Å": 0.73, "other_bonds_since_the_reactants": "O121–Ga154 parted"}, {"state": "the path's start", "is": "a minimum", "energy_eV": -0.64, "lengths_Å": {"H170–C163": 2.95, "Ga154–O169": 2.22, "O169–H170": 0.96, "Ga154–C163": 2.0}, "other_bonds_since_the_reactants": "O121–Ga154 parted"}, {"state": "the saddle", "is": "a saddle", "energy_eV": 0.37, "lengths_Å": {"H170–C163": 1.43, "Ga154–O169": 2.04, "O169–H170": 1.24, "Ga154–C163": 2.27}, "angles_deg": {"O169–H170–C163": 166, "Ga154–C163–H170": 55, "H170–O169–Ga154": 63, "C163–Ga154–O169": 76}, "imaginary_wavenumber_per_cm": 1262, "bonded_neighbours_Å": {"Ga154": "O114 1.82, O169 2.04, H170 1.85, C156 1.96, C163 2.27", "C163": "H167 1.10, H168 1.10, C162 1.53, Ga154 2.27", "O169": "H171 0.98, H170 1.24, Ga154 2.04", "H170": "O169 1.24, Ga154 1.85"}, "bader_charges_e": {"Ga154": 1.6, "C163": -0.41, "O169": -1.28, "H170": 0.43}, "gap_eV": {"r²SCAN+rVV10": 4.41, "HSE06-D3(BJ)": 5.03}, "dipole_e_Å": 0.35, "other_bonds_since_the_reactants": "O121–Ga154 parted"}, {"state": "the path's end", "is": "a minimum", "energy_eV": -1.44, "lengths_Å": {"H170–C163": 1.1, "Ga154–O169": 1.87, "O169–H170": 2.9, "Ga154–C163": 3.63}, "bonded_neighbours_Å": {"Ga154": "O114 1.85, O169 1.87, O128 2.05, C156 1.97", "C163": "H170 1.10, H168 1.10, H167 1.10, C162 1.52", "O169": "H171 0.96, Ga154 1.87", "H170": "C163 1.10"}, "bader_charges_e": {"Ga154": 1.69, "C163": 0.0, "O169": -1.3, "H170": 0.07}, "gap_eV": {"r²SCAN+rVV10": 4.97, "HSE06-D3(BJ)": 5.61}, "dipole_e_Å": 0.59, "other_bonds_since_the_reactants": "O128–Ga154 formed"}, {"state": "the surface after the step", "is": "a minimum", "lengths_Å": {"Ga154–O169": 1.87}, "stiff_vibrations_per_cm": [1440, 3011, 3054, 3669, 3851], "bonded_neighbours_Å": {"Ga154": "O114 1.85, O169 1.87, O128 2.05, C156 1.96", "O169": "H171 0.96, Ga154 1.87"}, "bader_charges_e": {"Ga154": 1.68, "O169": -1.32}, "gap_eV": {"r²SCAN+rVV10": 4.96, "HSE06-D3(BJ)": 5.6}, "band_edges_from_the_vacuum_eV": {"r²SCAN+rVV10": {"highest_filled": -5.8, "lowest_empty": -0.84}, "HSE06-D3(BJ)": {"highest_filled": -6.48, "lowest_empty": -0.89}}, "dipole_e_Å": 0.59, "other_bonds_since_the_reactants": "O128–Ga154 formed"}, {"state": "the leaving gas", "is": "a molecule of C₂H₆", "lengths_Å": {"H170–C163": 1.09}, "bonded_neighbours_Å": {"C163": "H168 1.09, H167 1.09, H170 1.09, C162 1.52", "H170": "C163 1.09"}, "bader_charges_e": {"C163": 0.1, "H170": -0.01}, "homo_lumo_gap_eV": {"r²SCAN+rVV10": 8.34, "HSE06-D3(BJ)": 8.75}}]}, "structures": {"about": "Positions in Å of the reacting groups and the atoms that hold them, with the vacuum along +z. The slab is periodic in its plane, so two bonded atoms may be printed a cell apart. The minima and saddles are r²SCAN+rVV10's.", "the path's start": "O114 1.58 6.69 12.63; O128 3.21 4.65 12.56; Ga154 1.40 6.24 14.43; C156 2.60 5.04 15.46; C162 -0.18 6.88 16.83; C163 -0.32 6.72 15.31; H164 -1.12 7.18 17.31; H165 0.14 5.95 17.30; H166 0.57 7.64 17.11; H167 -0.72 7.64 14.87; H168 -1.06 5.94 15.08; O169 2.39 8.16 14.94; H170 1.93 8.60 15.66; H171 2.29 8.73 14.11", "the saddle": "O114 1.56 6.68 12.59; O128 3.21 4.67 12.57; Ga154 1.68 6.15 14.33; C156 2.42 4.73 15.46; C162 -0.18 6.91 16.96; C163 -0.10 7.01 15.43; H164 -1.21 6.81 17.32; H165 0.38 6.05 17.33; H166 0.25 7.80 17.43; H167 -0.70 7.85 15.06; H168 -0.60 6.14 14.97; O169 2.36 7.93 15.07; H170 1.16 7.65 15.27; H171 2.34 8.55 14.32", "the path's end": "O114 1.60 6.61 12.62; O128 3.26 4.66 12.71; Ga154 2.15 5.66 14.11; C156 1.27 4.58 15.50; C162 0.99 8.23 17.08; C163 0.52 8.52 15.66; H164 0.14 8.11 17.77; H165 1.58 7.32 17.11; H166 1.62 9.04 17.46; H167 -0.09 9.43 15.62; H168 -0.09 7.69 15.27; O169 3.51 6.68 14.88; H170 1.38 8.64 14.98; H171 3.76 6.39 15.76"}, "run_times": ["search for the lowest product with the learned potential PET-MAD and D3(BJ), 2 runs (171 to 176 atoms): 862 to 871 s each on 16 vCPUs (AMD EPYC).", "first guesses at the step's saddles with the learned potential PET-MAD and D3(BJ), 2 runs (171 to 176 atoms): 560 to 1,059 s each on 16 vCPUs (AMD EPYC, Intel Xeon).", "relaxations with a learned potential, and not DFT, 3 runs (163 to 171 atoms): 31 to 62 s each on one shared H100.", "checks of the proposed structures with the learned potential PET-MAD and D3(BJ), 3 runs (171 to 176 atoms): 45 to 367 s each on 8 vCPUs (AMD EPYC).", "r²SCAN+rVV10 relaxation in VASP, with the learned potential PET-MAD choosing the steps, 16 runs (154 to 171 atoms): 392 to 1,482 s each on 32 vCPUs (AMD EPYC, Intel Xeon).", "r²SCAN+rVV10 single point in VASP, after a rough start in RPBE, 19 runs (154 to 171 atoms): 308 to 876 s each on 32 vCPUs (AMD EPYC, Intel Xeon).", "r²SCAN+rVV10 relaxation of a molecule in VASP, with the learned potential PET-MAD choosing the steps, 5 runs (3 to 22 atoms): 92 to 7,018 s each on 8 vCPUs (AMD EPYC, Intel Xeon).", "r²SCAN+rVV10 single point of a molecule in VASP, after a rough start in RPBE, 4 runs (3 to 22 atoms): 86 to 327 s each on 8 vCPUs (AMD EPYC, Intel Xeon).", "search for the step's paths with the learned potential PET-MAD and D3(BJ) (171 atoms): 7,126 s on 16 vCPUs (Intel Xeon).", "searches for saddles and their ends with a learned potential, and not DFT, 3 runs (171 atoms): 55 to 578 s each on one shared H100.", "turning groups about their bonds, with no energies: 3 s on 4 vCPUs (Intel Xeon).", "r²SCAN+rVV10 search for saddles and their ends in VASP, with the learned potential PET-MAD choosing the steps (171 atoms): 24,976 s on 32 vCPUs (Intel Xeon).", "rev-vdW-DF2 single point of a molecule in VASP, after a rough start in RPBE, 2 runs (3 to 8 atoms): 31 to 43 s each on 8 vCPUs (AMD EPYC, Intel Xeon).", "RPBE single point of a molecule in VASP, after a rough start in RPBE, 2 runs (3 to 8 atoms): 17 to 21 s each on 8 vCPUs (AMD EPYC, Intel Xeon).", "HSE06-D3(BJ) single point of a molecule in VASP, after a rough start in RPBE, 2 runs (3 to 8 atoms): 25 to 28 s each on 8 vCPUs (AMD EPYC, Intel Xeon).", "rev-vdW-DF2 single point in VASP, after a rough start in RPBE, 5 runs (163 to 171 atoms): 295 to 435 s each on 16 vCPUs (AMD EPYC, Intel Xeon).", "RPBE single point in VASP, after a rough start in RPBE, 5 runs (163 to 171 atoms): 258 to 311 s each on 16 vCPUs (AMD EPYC, Intel Xeon).", "HSE06-D3(BJ) single point in VASP, after a rough start in RPBE, 5 runs (163 to 171 atoms): 947 to 1,354 s each on 32 vCPUs (AMD EPYC, Intel Xeon).", "r²SCAN+rVV10 force constants by finite differences in VASP, 5 runs (163 to 171 atoms): 6,974 to 17,164 s each on 32 vCPUs (AMD EPYC, Intel Xeon).", "r²SCAN+rVV10 force constants by finite differences in VASP, 2 runs (3 to 8 atoms): 363 to 1,283 s each on 8 vCPUs (AMD EPYC, Intel Xeon)."]}